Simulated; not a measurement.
{"formula": "PbO", "space_group": "Pnma", "property": "spin–orbit splittings at the band edges", "method": {"name": "r²SCAN with spin–orbit coupling", "program": "dft", "known_error": "In our tests on 11 semiconductors with no atom heavier than tellurium, r²SCAN's split-off energies were typically 5% under the measured ones (in Carrier and Wei, arXiv:cond-mat/0403409), while its gaps are usually too narrow, and its spin splittings have had only one test against measurement (Sakano et al., arXiv:1205.3005)."}, "notes": ["The bands, and so the gap, were made self-consistent with spin–orbit coupling, with no atom moved.", "The crystal has an inversion, which with time reversal keeps every level twofold, so no band's spins are split.", "Coordinates of k are in the reciprocal axes of the conventional cell.", "The remaining notes are on the crystal's structure and ground state.", "The gap in r²SCAN+rVV10 is typically 20 to 30% too narrow, by our tests.", "With spin–orbit coupling a gap in r²SCAN+rVV10 is usually too narrow, so it needn't be nearer the real one than the gap without."], "caution": "The crystal's structure or ground state is in some doubt; see the notes after the results.", "structure": {"cell": {"a": 12.053, "b": 3.495, "c": 3.567}, "sites": [["Pb", "4c", 0.1353, 0.25, 0.2416], ["O", "4c", 0.3175, 0.25, 0.1539]], "relaxed_in": "r²SCAN+rVV10", "starting_structure": "a calculated one from the Open Quantum Materials Database"}, "values": {"r²SCAN_gap_without_the_coupling_eV": 2.09, "r²SCAN_gap_with_the_coupling_eV": 1.97, "valence_top_at": "Γ", "conduction_bottom_at": "near k = (0, 0, 0.39)", "valence_spin_splitting_meV": 0, "valence_spin_splitting_coefficient_α_eV_Å": 0, "conduction_spin_splitting_meV": 0, "conduction_spin_splitting_coefficient_α_eV_Å": 0}, "measured": ["Measured on PbO (phase not stated): band gap 1.9 eV (298 K).", "Measured on PbO (P4/nmm): band gap 1.94 eV (300 K, optical absorption).", "Measured on PbO (tetragonal alpha-PbO, P4/nmm): band gap 1.9 eV (optical measurement)."], "ground_state": {"method": "r²SCAN+rVV10", "program": "dft", "energy_above_hull_meV_per_atom": 35, "magnetic_order": "none"}, "notes_on_the_results": {"notes": ["Without the coupling, neither edge is a threefold level that lies clear of the other bands, so no split-off energy is given.", "The remaining notes are on the crystal's structure and ground state.", "The crystal lies 35 meV per atom above another structure of this formula, a measured one (COD 9012701) in space group P4/nmm."]}, "run_times": {"this_property": ["r²SCAN single point, 2 runs (8 atoms): 8 s (80 k-points) and 11 s (256 k-points) on 4 vCPUs (AMD EPYC).", "r²SCAN single point with band energies, 3 runs (8 atoms, 80 k-points): from 7 s (bands at 17 k-points) to 14 s (bands at 99 k-points) on 4 vCPUs (AMD EPYC), summing to 29 s.", "r²SCAN+SOC single point with band energies (8 atoms, 80 k-points, with a search for the band edges over many further k-points): 25 s on 16 vCPUs (AMD EPYC).", "Together these used 9.9 vCPU-minutes."]}}